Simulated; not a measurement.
{"formula": "BaSrCaMoO6", "space_group": "F-43m", "property": "spin–orbit splittings at the band edges", "method": {"name": "r²SCAN with spin–orbit coupling", "program": "dft", "known_error": "In our tests on 11 semiconductors with no atom heavier than tellurium, r²SCAN's split-off energies were typically 5% under the measured ones (in Carrier and Wei, arXiv:cond-mat/0403409), while its gaps are usually too narrow, and its spin splittings have had only one test against measurement (Sakano et al., arXiv:1205.3005)."}, "notes": ["The bands, and so the gap, were made self-consistent with spin–orbit coupling, with no atom moved.", "The remaining notes are on the crystal's structure and ground state.", "The gap in r²SCAN is typically 20 to 30% too narrow, by our tests."], "structure": {"cell": {"a": 8.322}, "sites": [["Ba", "4a", 0, 0, 0], ["Sr", "4b", 0.5, 0.5, 0.5], ["Ca", "4c", 0.25, 0.25, 0.25], ["Mo", "4d", 0.75, 0.75, 0.75], ["O", "24g", 0.5201, 0.25, 0.25]], "relaxed_in": "r²SCAN", "starting_structure": "a calculated one from the Materials Project"}, "values": {"r²SCAN_gap_without_the_coupling_eV": 2.48, "r²SCAN_gap_with_the_coupling_eV": 2.47, "valence_top_at": "Γ", "conduction_bottom_at": "X", "valence_split_off_energy_eV": 0.018, "valence_spin_splitting_meV": 0, "conduction_spin_splitting_meV": 0, "conduction_spin_splitting_coefficient_α_eV_Å": "under 0.05"}, "ground_state": {"method": "r²SCAN", "program": "dft", "energy_above_hull_meV_per_atom": 37, "magnetic_order": "none"}, "notes_on_the_results": {"notes": ["Without the coupling, the valence edge at Γ is a threefold level. With it, the edge there is fourfold, counting spins, and a twofold level lies 18 meV lower, which is the split-off energy.", "Without the coupling, the conduction edge isn't a threefold level that lies clear of the other bands, so it gets no split-off energy.", "Spins at the valence edge: the band's two branches lie within 1 meV of each other. At Γ the level is fourfold, or nearly, so no one linear coefficient describes it.", "Spins at the conduction edge: the band's two branches lie within 1 meV of each other. Near X they have no splitting that is linear in k, or one with a coefficient under 0.05 eV Å. The fit gives about 0.005, which is too small to be resolved here."]}, "run_times": {"this_property": ["r²SCAN+SOC single point with band energies (10 atoms, 4×4×4 k-mesh, with a search for the band edges over many further k-points): 15 s on 16 vCPUs (AMD EPYC)."]}}